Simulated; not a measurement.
{"formula": "Sc6GeTe2Se3", "space_group": "C2/m", "property": "electric field gradients and quadrupole couplings", "method": {"name": "r²SCAN", "program": "dft", "known_error": "In our tests on 74 crystals, 83 quadrupole couplings of various elements lay typically 10% from the measured ones, and within 25% four times in five, though small ones can be far off."}, "notes": ["The gradients are for atoms at rest. Vzz is the tensor's principal value of largest size. A coupling is the size of eQVzz/h, for the isotope's tabulated quadrupole moment Q (Stone, IAEA, INDC(NDS)-0833, 2021). A site's number counts its element's sites in the structure's order.", "Spin–orbit coupling is left out, which can move the gradients at and beside Te. In our tests it moved some heavy elements' by next to nothing, and Bi's in Bi₂Se₃ by over half."], "caution": "Some of these results are doubtful; see the notes after them.", "structure": {"cell": {"a": 6.913, "b": 11.961, "c": 6.853, "beta": 109.58}, "sites": [["Sc", "4i", 0.2134, 0, 0.7356], ["Sc", "8j", 0.2367, 0.1511, 0.2593], ["Ge", "2a", 0, 0, 0], ["Te", "4g", 0, 0.335, 0], ["Se", "2d", 0, 0.5, 0.5], ["Se", "4h", 0, 0.1756, 0.5]], "relaxed_in": "r²SCAN", "starting_structure": "a calculated one from the Alexandria database"}, "values": {"sites": {"Sc1": {"Vzz_1e21_V_per_m2": -1.49, "asymmetry": 0.18, "Vzz_axis": "along its bonds to Ge and Se", "isotope": "45Sc", "quadrupole_coupling_size_MHz": 7.92, "highest_NQR_line_MHz": 1.69}, "Sc2": {"Vzz_1e21_V_per_m2": -1.42, "asymmetry": 0.07, "Vzz_axis": "along its bonds to Ge and Se", "isotope": "45Sc", "quadrupole_coupling_size_MHz": 7.56, "highest_NQR_line_MHz": 1.62}, "Ge": {"Vzz_1e21_V_per_m2": -1.28, "asymmetry": 0.08, "isotope": "73Ge", "quadrupole_coupling_size_MHz": 6.09, "highest_NQR_line_MHz": 1.01}, "Te": {"Vzz_1e21_V_per_m2": 0.73, "asymmetry": 0.55}, "Se1": {"Vzz_1e21_V_per_m2": 5.84, "asymmetry": 0.02}, "Se2": {"Vzz_1e21_V_per_m2": -3.47, "asymmetry": 0.92}}}, "ground_state": {"method": "r²SCAN", "program": "dft", "energy_above_hull_meV_per_atom": 36, "magnetic_order": "none"}, "notes_on_the_results": {"notes": ["At Ge, Te, Se1 and Se2, a coarser mesh of k-points may change the gradient by up to a quarter, or by 0.04 × 10²¹ V/m² where it is small.", "Where the asymmetry is near 1, Vzz's sign and axis say little."]}, "run_times": {"this_property": ["r²SCAN single point with electric field gradients, 2 runs (12 atoms): 21 s (392 k-points) and 34 s (810 k-points) on 16 vCPUs (AMD EPYC)."]}}